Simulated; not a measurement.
{"formula": "Ag2Ti4O9", "space_group": "C2/m", "property": "point defect", "of": {"defect": "O vacancy", "site": ["O", "4i", 0.4813, 0, 0.1366]}, "method": {"name": "r²SCAN supercell at one k-point, searched from several starting structures in PBEsol, corrected for its size, and set against HSE06's band edges", "program": "VASP 6.6.1, with our DFT code for the band edges and the permittivity, and pydefect 0.10.1 for the correction", "known_error": "Seven anion vacancies' levels were 0.6 eV from measured ones on average; formation energies were 0.5 eV off for Schottky and Frenkel pairs, nearly all in halides, and a like calculation of neutral oxygen vacancies was 0.8 eV off."}, "notes": ["Only the nearest neighbours are listed, so longer bonds may be left out. In such a compound of Ti, HSE06's gap may be too wide as well as too narrow, and the levels' depths err with it. The edges' error also passes into the formation energies of charged states, and of those with a shallow or localised carrier.", "The remaining notes are on the crystal's structure and ground state.", "r²SCAN puts Cu's and Ag's filled d levels too high, so such a compound's gap is typically 0.8 to 1.5 eV too narrow, and can close."], "caution": "Some of these results are doubtful; see the notes after them.", "values": {"host_band_gap_eV": 3.17, "stable_charges": [2, 0, -1], "transition_levels": [{"charges": "+2/0", "above_valence_band_eV": 1.61, "below_conduction_band_eV": 1.57}, {"charges": "0/-1", "above_valence_band_eV": 2.59, "below_conduction_band_eV": 0.59}], "formation_energy_with_fermi_level_at_valence_band_top_eV": {"+2": 0.16, "+1": 2.02, "0": 3.37, "-1": 5.96}, "formation_energy_with_fermi_level_in_mid_gap_eV": 3.34, "growth_for_these_energies": {"chemical_potentials_from_elements_at_0_K_eV": {"O": -0.3}, "in_equilibrium_with": ["the phases into which the crystal would decompose, in its place", "solid TiO₂ from the Materials Project", "solid Ag₃O from the Materials Project"]}, "unpaired_electrons": {"+2": 0, "0": 0, "-1": 1}, "capture_of_a_carrier": {"charge_before": 1, "captures": "electron", "zero_phonon_line_eV": 1.82, "relaxation_energy_eV": 0.8, "mean_phonon_energy_meV": 39, "huang_rhys_factor": null, "classical_barrier_to_nonradiative_capture_eV": 0.32, "emission_peak_if_radiative_eV": 1.01, "emission_width_at_300_K_eV": 0.52}}, "structure": {"cell": {"a": 17.57, "b": 3.721, "c": 12.132, "beta": 110.14}, "sites": [["Ag", "4i", 0.0187, 0, 0.3801], ["Ag", "4i", 0.0597, 0, 0.1585], ["Ti", "4i", 0.2564, 0, 0.8363], ["Ti", "4i", 0.3017, 0, 0.6086], ["Ti", "4i", 0.3454, 0, 0.3821], ["Ti", "4i", 0.3853, 0, 0.1445], ["O", "4i", 0.1439, 0, 0.8436], ["O", "4i", 0.1873, 0, 0.6332], ["O", "4i", 0.229, 0, 0.4209], ["O", "4i", 0.2709, 0, 0.2057], ["O", "4i", 0.3188, 0, 0.9817], ["O", "4i", 0.3437, 0, 0.7665], ["O", "4i", 0.3881, 0, 0.5509], ["O", "4i", 0.4306, 0, 0.3354], ["O", "4i", 0.4813, 0, 0.1366]], "relaxed_in": "r²SCAN", "starting_structure": "a calculated one from the Materials Cloud three-dimensional crystals database, as copied in the data set Massive Atomic Diversity"}, "ground_state": {"method": "r²SCAN", "program": "our DFT code", "energy_above_hull_meV_per_atom": 20, "magnetic_order": "none"}, "notes_on_the_results": {"notes": ["Charges from +2 to −2 were calculated, in a supercell of 90 atoms whose images lie 10.4 Å apart. There, at one mean-value k-point, away from Γ, VASP relaxed eleven defect structures with PBEsol, and then, with r²SCAN, the best at each charge that the defect held. A relaxation stops, often at its first step in the second functional, once it is predicted to gain under 4 meV more in the first or 8 meV in the second, and that gain is counted. One that runs out of steps may have up to 50 meV left. The size correction (after Kumagai and Oba) uses a static permittivity of 14 to 24 by axis. Of three sites it is on the one that is lowest at a charge of +2, by 1.62 and 2.12 eV in PBEsol. Its other charges were started only there, and on another site its levels may differ. Of the nine sites that O has, only three were calculated.", "Aligned by the mean electrostatic potential, HSE06's valence-band top lies 0.68 eV below r²SCAN's, and its conduction-band bottom 0.56 eV above r²SCAN's, whose gap is 1.93 eV with the supercell's settings. Unless it is said below, a deep level stays put while those edges move, so its depth changes by that edge's shift.", "The level (+2/0) takes more than one electron at once (negative U), and there the charge +1 lies 0.25 eV higher.", "At a charge of +2, its nearest Ti (at first 1.72 Å away) moves about 0.45 Å outwards. At a charge of 0, one Ag atom nearby moves 1.0 Å towards the site, and then has 2 O at 2.36 to 2.81 Å, 1 Ag at 2.66 Å and 1 Ti at 2.84 Å, while one other Ag atom moves 1.0 Å towards the site. At a charge of −1, with one unpaired electron and 58% of the atoms' spin on one Ti, one Ag atom nearby moves 1.0 Å towards the site, and then has 2 O at 2.37 to 2.82 Å, 1 Ag at 2.65 Å and 1 Ti at 2.87 Å, while one other Ag atom moves 1.0 Å towards the site.", "By these energies the crystal can't form from O₂ at 1000 K and 1 bar (−1.10 eV for O), so, of the growths that its competing phases allow, the one that needs the least of that gas is taken, whether or not it is the best. These energies put the crystal 20 meV per atom above its competing phases of other formulas, which is within the functional's error, so it is taken as level with them, which narrows the chemical potentials' range or fixes them.", "At a charge of +1 the defect can capture an electron from the conduction-band bottom, which frees 1.82 eV. The atoms then move, by 6.7 amu^½ Å in mass-weighted distance, and give 0.80 eV to phonons, so the emission peaks at 1.01 eV. Of that relaxation, 0.23 eV is the correction for the cell's size, mostly for the ions' polarisation beyond it. The motion and its forces are only those within the cell. By the forces that set off that motion, the phonons' mean energy is 39 meV, and so the Huang–Rhys factor is 21. That makes the band 0.42 eV wide at half its height in the cold, and 0.52 eV at 300 K. The two states' parabolas cross 0.32 eV up, which is the classical barrier to capture without light. Any error in HSE06's gap passes into these energies. This capture is at the level (+1/0), 1.36 eV above the valence-band top and 1.82 eV below the conduction-band bottom. That isn't among the levels above, since the state at a charge of +1 misses being stable by 0.25 eV where it comes nearest. In that state, with one unpaired electron and 57% of the atoms' spin on one Ti and two Ag, its nearest Ti (at first 1.72 Å away) moves about 0.3 Å outwards. Stiff modes rule the phonons' mean energy, and far softer ones the atoms' motion, so that Huang–Rhys factor can't be trusted. The electron is taken from its band's edge, though by this method it first traps itself in this crystal, by 0.26 eV, which would lower the zero-phonon line by as much. In our tests in GaN, this method's emission peaks were 0.15 to 0.9 eV too low."]}, "run_times": {"this_property": ["Our DFT code, r²SCAN single point (30 atoms, 36 k-points): 19 s on 4 vCPUs (Intel Xeon).", "Our DFT code, HSE06 single point with band energies (30 atoms, 36 k-points, bands at 2 k-points): 6.9 min on 16 vCPUs (Intel Xeon).", "Our DFT code, r²SCAN single point with band energies (30 atoms, 60 k-points, bands at 4 k-points): 11 s on 16 vCPUs (Intel Xeon).", "Our DFT code, r²SCAN DFPT Γ-point phonons, permittivity and Born charges with their ground state (30 atoms, 60 k-points, 80-point k-mesh for the field's response in a reduced basis): 2.3 h on 16 vCPUs (AMD EPYC).", "pydefect, finite-size charge corrections, 14 runs: 2 to 4 s each on 4 vCPUs, summing to 36 s.", "Its runs, timed or not, include those on the perfect crystal, and any on an element, but not those behind its hull of competing phases."]}}